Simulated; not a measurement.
{"formula": "LaMgNiGa2", "space_group": "Imm2", "property": "orbital make-up of the electronic states", "method": {"name": "r²SCAN, with Löwdin's projections of the states", "program": "our DFT code", "known_error": "In our tests on 61 crystals, our DFT code and VASP agreed within 0.05 eV on a centre and 1 point on a share nine times in ten, but another choice of orbitals often changes a share by 10 to 60% of itself, and typically moves a centre by 0.1 eV, or by 0.3 for an early metal's d and 0.7 for a metal's p."}, "notes": ["Our DFT code projects the states on free atoms' orbitals, made orthogonal by Löwdin's method, and our own script averages over energy, so counts and shares are approximate.", "A shell's centre is the mean energy of the middle 80% of its filled states, over all its element's atoms, and its marks are the means around their 10% and 90% points. Its count includes its share of the bonds, so a formally empty shell has one too.", "Energies are from the Fermi level, and states are counted down to −12 eV, or −17 for La 5d, Ga 4s and Ga 4p. A shell may have gaps between its marks, so its centre is a mean and needn't be a level. Weight in a distant band can pull a mark far out, and the centre too.", "Densities of states are of both spins, and are converged to about 5%, except beside narrow peaks and in dips. Those at the Fermi level are averaged over about 0.1 eV, so beside a steep edge they take in its tail.", "The rest of the states lies in shells that aren't named, such as most elements' outer s, or in no orbital, as between the atoms. Most metals' empty p shells aren't projected on, so their neighbours' counts and shares take in part of that weight.", "The d shell of La is wide enough to take in part of the neighbours' states, so its weight in the filled states and at the Fermi level can be too high.", "The f shell of La is empty in the free atom, so its count is mixed in from other states, and its weight in the filled states and at the Fermi level depends much on the projection."], "values": {"filled_shells": {"La 5d": {"electrons_per_atom": 2.3, "centre_eV": -2.08, "lower_mark_eV": -6.1, "upper_mark_eV": -0.3}, "La 4f": {"electrons_per_atom": 0.2, "centre_eV": -1.32, "lower_mark_eV": -3.8, "upper_mark_eV": -0.2}, "Ni 3d": {"electrons_per_atom": 8.9, "centre_eV": -1.61, "lower_mark_eV": -2.4, "upper_mark_eV": -0.8}, "Ga 4s": {"electrons_per_atom": 1.2, "centre_eV": -6.23, "lower_mark_eV": -8.3, "upper_mark_eV": -2.5}, "Ga 4p": {"electrons_per_atom": 2.5, "centre_eV": -2.32, "lower_mark_eV": -6.0, "upper_mark_eV": -0.4}}, "states_at_the_fermi_level_per_eV_per_atom": 0.56, "mean_states_per_eV_per_atom_in_ranges_from_the_fermi_level": {"−1.5 to 0 eV": 0.95, "−0.3 to 0 eV": 0.67, "0 to 0.3 eV": 0.5, "0 to 1.5 eV": 0.39}, "shares_at_the_fermi_level_percent": {"Ga 4p": 31, "La 5d": 29, "Ni 3d": 23, "La 4f": 3, "Ga 4s": 3, "the rest": 12}, "states_at_the_fermi_level_per_eV_per_atom_of_its_element": {"La 5d": 0.79, "La 4f": 0.084, "Ni 3d": 0.63, "Ga 4s": 0.037, "Ga 4p": 0.43}}, "structure": {"cell": {"a": 4.253, "b": 4.295, "c": 10.83}, "sites": [["La", "2a", 0, 0, 0], ["Mg", "2b", 0, 0.5, 0.2458], ["Ni", "2a", 0, 0, 0.6174], ["Ga", "2a", 0, 0, 0.3997], ["Ga", "2b", 0, 0.5, 0.7399]], "relaxed_in": "r²SCAN", "starting_structure": "a calculated one from the Alexandria database"}, "ground_state": {"method": "r²SCAN", "program": "our DFT code", "energy_above_hull_meV_per_atom": 71, "magnetic_order": "none"}, "notes_on_the_results": {"notes": ["Within 1.5 eV of the Fermi level the density of states, per eV and atom and averaged over about 0.1 eV, is highest (2.18) at the lower end of that range. Within 1.5 eV of the Fermi level it is lowest (0.24) at +1.10 eV."]}, "run_times": {"this_property": ["Our DFT code, r²SCAN single point with density of states (5 atoms, 9×9×9 k-mesh, 17×17×17 k-mesh for the density of states): 30 s on 16 vCPUs (AMD EPYC)."]}}